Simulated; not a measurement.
{"formula": "HfCrSi", "space_group": "Pnma", "property": "altermagnetism and spin splitting", "method": {"name": "r²SCAN", "program": "dft", "known_error": "Its classing of a given order agreed with a second analysis for all 137 antiferromagnets in our tests, so it is as sure as the calculated order and structure."}, "notes": ["In the calculated order, spins are opposed in all of the Cr–Cr pairs at 2.69 Å and in none at 3.65 Å. The real crystal's pattern can be another.", "The values leave out spin–orbit coupling.", "The remaining notes are on the crystal's structure and ground state.", "r²SCAN puts the magnetic metals Cr, Fe and Co too low in energy beside many of their compounds, so one that has been made can seem unstable, most of all where that element is among its competing phases.", "r²SCAN can give a metal moments that are too large, or that the real one lacks, and can choose the wrong order.", "r²SCAN's large moments on Cr made several metals' volumes over 5% too large in our tests."], "caution": "The crystal's structure or ground state is in some doubt; see the notes after the results.", "values": {"is_altermagnet": false, "largest_spin_moment_within_a_sphere_μB": 2.52, "best_other_order_less_best_altermagnet_meV_per_magnetic_atom": -322}, "structure": {"cell": {"a": 6.634, "b": 3.645, "c": 7.854}, "sites": [["Hf", "4c", 0.034, 0.25, 0.1701], ["Cr", "4c", 0.1316, 0.25, 0.5587], ["Si", "4c", 0.2624, 0.25, 0.8638]], "relaxed_in": "r²SCAN", "starting_structure": "a calculated one from the Materials Project"}, "ground_state": {"method": "r²SCAN", "program": "dft", "energy_above_hull_meV_per_atom": 11, "magnetic_order": "antiferromagnetic"}, "notes_on_the_results": {"notes": ["It isn't an altermagnet, since an inversion takes one spin's atoms to the other's, which makes the two spins' bands the same at every k-point. Of the orders that were searched, the best altermagnet lies 322 meV per Cr higher. That compares the best order of each sort on the structure and k-points of the search's rougher runs, and so leaves out what each gains by relaxing.", "The remaining notes are on the crystal's structure and ground state.", "The crystal lies 11 meV per atom above another structure of this formula, one built by analogy with a form of HfVSi, in space group P4/nmm."]}}